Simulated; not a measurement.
{"formula": "SmScSi", "space_group": "I4/mmm", "property": "plasma frequency and Fermi velocity", "method": {"name": "r²SCAN", "program": "Our DFT code and BoltzTraP2 26.3.1", "known_error": "In our tests on 28 metals, its plasma frequencies missed the measured ones by 13% in the median and were mostly too high, most of all in the magnets Fe and FeSn, at 1.7 and 2.6 times the measured."}, "notes": ["BoltzTraP2 interpolated the bands from 335 irreducible k-points. The sums over the Fermi surface are at 300 K, without spin–orbit coupling. The plasma frequency is Drude's, unscreened. All electrons are taken to have one mean free path λ, which isn't calculated. Correlations that make electrons heavier are left out.", "These are the figures of the magnetic order that is given, and can change much with that order.", "The remaining notes are on the crystal's structure and ground state.", "Sm is calculated as trivalent, with its 4f electrons held in the core, so their moment and levels are left out. Its PAW file is pslibrary's, regenerated with an added f projector that was set by agreement with VASP.", "r²SCAN can give a metal moments that are too large, or that the real one lacks, and can choose the wrong order."], "values": {"plasma_frequency_eV": 2.19, "rms_fermi_velocity_1e5_m_per_s": 2.92, "resistivity_times_mean_free_path_1e-16_ohm_m2": 32.3, "lowest_plasma_frequency_eV": 1.57, "highest_plasma_frequency_eV": 2.45, "resistivity_times_mean_free_path_along_best_axis_1e-16_ohm_m2": 25.9, "resistivity_times_mean_free_path_along_worst_axis_1e-16_ohm_m2": 64.7, "spin_polarisation_of_current_percent": 64}, "structure": {"cell": {"a": 4.26, "c": 15.724}, "sites": [["Sm", "4e", 0, 0, 0.1776], ["Sc", "4c", 0, 0.5, 0], ["Si", "4e", 0, 0, 0.3765]], "relaxed_in": "r²SCAN", "starting_structure": "a measured one from the Crystallography Open Database"}, "ground_state": {"method": "r²SCAN", "program": "our DFT code", "energy_above_hull_meV_per_atom": 0, "magnetic_order_without_4f_moments": "ferromagnetic"}, "notes_on_the_results": {"notes": ["The plasma frequency is 2.45 eV in the ab plane and 1.57 along c, with a root mean square of 2.19.", "The resistivity times λ is 25.9 × 10⁻¹⁶ Ω m² in the ab plane and 64.7 along c, with a harmonic mean of 32.3.", "The mean plasma frequency is 1.99 eV for the majority spin and 0.93 eV for the minority spin, which add in squares. In these sums the two spins have 0.37 and 0.14 states per eV and atom, with root-mean-square velocities of 3.11 and 2.36 × 10⁵ m/s. With one relaxation time, the current's spin polarisation is 64%, in favour of the majority spin."]}, "run_times": {"this_property": ["Our DFT code, r²SCAN single point with band energies, 5 runs (6 atoms, 784 k-points, spin-polarised): from 8 s (bands at 60 k-points) to 20 s (bands at 335 k-points) on 16 vCPUs (AMD EPYC), summing to 83 s.", "BoltzTraP2, band interpolation and Boltzmann transport, 3 runs (6 atoms): from 5 s (11 bands, 60 irreducible k-points) to 6 s (10 bands, 335 irreducible k-points) on 4 vCPUs (AMD EPYC), summing to 16 s.", "Together these used 23 vCPU-minutes."]}}